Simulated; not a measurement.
{"material": "amorphous Mg₀.₉Hf₀.₁O₁.₁ on monolayer WSe₂", "family": "amorphous insulators on monolayer channels", "design": {"channel": "WSe2", "host": "Mg", "guest": "Hf", "share": 0.1, "nitrogen": 0}, "what": "one cell of amorphous Mg₀.₉Hf₀.₁O₁.₁", "formula": "Hf6Mg54O66", "method": "Quenched from the melt with the learned potential PET-MAD, which also gave the vibrations, and relaxed with its cell in r²SCAN (our DFT code). The gap with vibrations is from one snapshot, so its difference from the gap at rest is noisy. A gap is at Γ. It passes over one filled level for every 20 anions, and up to as many empty ones that are spread over fewer than ten atoms. The optical permittivity is from r²SCAN in VASP.", "check_against_measurements": {"summary": "This method failed its check, against 20 barriers for holes by photoemission on MoS₂ and WS₂ of one or more layers. A change of insulator was 1.31 eV off (root mean square), where 0.5 was allowed and predicting no change gives 1.28. The values were 1.0 eV off, and the worst, one each of TiO₂ and ZnO, 2.5 eV. Three changes of channel on silica were 0.95 eV off, against 0.57. Six conduction edges by internal photoemission were from 0.4 eV too low to 1.4 eV too high. These figures are from before hydrogen was tethered to the anions in the melt. The channel's gap, which the barrier for electrons subtracts, is unchecked, as are the density, the permittivity and the bonds.", "properties": {}}, "caveats": ["By our own rule, a cell is partly crystallised if its cations' strongest Bragg peak is over half a perfect crystal's. Glassy ones have 0.15 to 0.4 of it, and some lie between.", "The hybrid's gaps of these glasses can miss those of real films by about 2 eV either way. Silica's is 9.9 eV against a measured 8.9 (Afanas'ev and Stesmans, 2000)."], "quench_ps": 13.8, "partly_crystallised": false, "density_g_cm3": 3.742, "optical_permittivity_zz": 2.992, "gap_ev": {"r2scan": 3.466, "hse06": 4.411, "dielectric_dependent_pbe0": 5.921, "dielectric_dependent_pbe0_with_vibrations": 5.775}, "cations": {"Hf": {"anions_around": 5.833, "median_bond_angstrom": 2.061}, "Mg": {"anions_around": 4.463, "median_bond_angstrom": 2.013}}, "largest_force_left_ev_angstrom": 0.042, "structure_from_learned_potential": {"lattice_angstrom": [[11.507, 0.0, 0.0], [0.0, 11.507, 0.0], [0.0, 0.0, 11.507]], "sites_fractional": [["Mg", 0.3264, 0.7405, 0.6815], ["O", 0.6867, 0.4278, 0.2973], ["O", 0.8547, 0.4315, 0.4796], ["O", 0.3614, 0.5905, 0.9991], ["O", 0.0652, 0.2343, 0.861], ["Mg", 0.8342, 0.213, 0.1024], ["Mg", 0.5822, 0.4047, 0.7227], ["Mg", 0.1284, 0.4356, 0.55], ["O", 0.2806, 0.8479, 0.0021], ["Mg", 0.4289, 0.0339, 0.6431], ["Mg", 0.6249, 0.2981, 0.0102], ["O", 0.5837, 0.9722, 0.2349], ["O", 0.6098, 0.5879, 0.5361], ["Mg", 0.5666, 0.6385, 0.7202], ["O", 0.9048, 0.9512, 0.3231], ["Hf", 0.072, 0.3993, 0.8067], ["Mg", 0.1839, 0.1486, 0.759], ["O", 0.5152, 0.3741, 0.4955], ["Mg", 0.174, 0.0936, 0.215], ["Hf", 0.6211, 0.8697, 0.1002], ["Mg", 0.5873, 0.8666, 0.8087], ["Mg", 0.6801, 0.1793, 0.7157], ["O", 0.1136, 0.0006, 0.8617], ["Mg", 0.4042, 0.4157, 0.9999], ["Mg", 0.5268, 0.1139, 0.1566], ["O", 0.1597, 0.0448, 0.3806], ["O", 0.9004, 0.6352, 0.6325], ["Mg", 0.0965, 0.1154, 0.9872], ["Mg", 0.2178, 0.3854, 0.3197], ["O", 0.7023, 0.138, 0.4154], ["Hf", 0.4791, 0.1217, 0.8871], ["O", 0.3346, 0.9012, 0.6168], ["Mg", 0.6778, 0.2525, 0.2882], ["O", 0.9129, 0.7566, 0.8645], ["O", 0.958, 0.1513, 0.5019], ["O", 0.3377, 0.0764, 0.7998], ["O", 0.6486, 0.5258, 0.8243], ["Mg", 0.9563, 0.0562, 0.6458], ["Mg", 0.9397, 0.9694, 0.1473], ["Mg", 0.7824, 0.4554, 0.91], ["Mg", 0.3351, 0.5958, 0.1747], ["O", 0.6695, 0.7782, 0.6895], ["Mg", 0.3361, 0.0484, 0.3609], ["Mg", 0.3136, 0.4016, 0.7064], ["Mg", 0.26, 0.9176, 0.8483], ["O", 0.5698, 0.0381, 0.7467], ["O", 0.2795, 0.2279, 0.3683], ["O", 0.8444, 0.1495, 0.7247], ["O", 0.2836, 0.3841, 0.8726], ["O", 0.793, 0.2979, 0.9586], ["O", 0.5687, 0.2607, 0.8236], ["O", 0.0784, 0.436, 0.2173], ["Mg", 0.8351, 0.7636, 0.7141], ["Mg", 0.6723, 0.7453, 0.5218], ["O", 0.345, 0.6854, 0.5221], ["O", 0.874, 0.2481, 0.2643], ["O", 0.7231, 0.3482, 0.6447], ["O", 0.1064, 0.8075, 0.4689], ["Mg", 0.5289, 0.7325, 0.292], ["O", 0.4668, 0.7775, 0.1344], ["Mg", 0.0263, 0.8659, 0.8068], ["O", 0.1651, 0.7832, 0.7352], ["Mg", 0.2037, 0.6541, 0.4176], ["Mg", 0.1655, 0.9021, 0.5966], ["Mg", 0.8605, 0.1072, 0.3718], ["O", 0.4524, 0.2312, 0.0233], ["Mg", 0.7952, 0.8213, 0.2838], ["Mg", 0.7514, 0.5607, 0.202], ["O", 0.9957, 0.3695, 0.6533], ["Hf", 0.1393, 0.1806, 0.4901], ["O", 0.7973, 0.8848, 0.1124], ["O", 0.0786, 0.3319, 0.4196], ["O", 0.8995, 0.5637, 0.2865], ["O", 0.1033, 0.5011, 0.9611], ["O", 0.7938, 0.5789, 0.0293], ["O", 0.4986, 0.2595, 0.2643], ["O", 0.4418, 0.5073, 0.6805], ["Mg", 0.6799, 0.432, 0.4783], ["O", 0.1922, 0.6849, 0.2364], ["Mg", 0.5245, 0.4303, 0.2326], ["Mg", 0.0417, 0.6032, 0.2013], ["Mg", 0.3459, 0.2417, 0.1673], ["Mg", 0.4142, 0.7466, 0.9703], ["O", 0.5652, 0.4535, 0.0619], ["O", 0.9351, 0.1, 0.033], ["O", 0.4532, 0.0789, 0.4799], ["Hf", 0.439, 0.5329, 0.4913], ["Mg", 0.8697, 0.2731, 0.5854], ["O", 0.5359, 0.9919, 0.9906], ["Mg", 0.9687, 0.6057, 0.9443], ["O", 0.6778, 0.7192, 0.2106], ["O", 0.128, 0.0637, 0.6254], ["Mg", 0.2466, 0.5537, 0.8831], ["O", 0.2192, 0.2793, 0.6301], ["O", 0.1759, 0.215, 0.1022], ["O", 0.316, 0.4146, 0.1625], ["Mg", 0.0709, 0.6586, 0.6382], ["Mg", 0.8955, 0.1854, 0.8807], ["O", 0.9454, 0.8901, 0.6492], ["Mg", 0.6235, 0.5961, 0.9808], ["O", 0.6361, 0.768, 0.9523], ["O", 0.8181, 0.7565, 0.4375], ["Mg", 0.1584, 0.3827, 0.0759], ["O", 0.1747, 0.5234, 0.7162], ["Mg", 0.3998, 0.8389, 0.4737], ["Mg", 0.943, 0.862, 0.4749], ["Mg", 0.8302, 0.7525, 0.013], ["Mg", 0.3546, 0.9048, 0.1577], ["Mg", 0.5947, 0.0068, 0.4028], ["Mg", 0.4446, 0.244, 0.4245], ["O", 0.9978, 0.7118, 0.078], ["Mg", 0.8565, 0.4788, 0.667], ["O", 0.9217, 0.4846, 0.8293], ["O", 0.4556, 0.5767, 0.3091], ["Mg", 0.1536, 0.8794, 0.3245], ["Hf", 0.9416, 0.3941, 0.3288], ["O", 0.3512, 0.0709, 0.1902], ["O", 0.2768, 0.4747, 0.4519], ["O", 0.1099, 0.9433, 0.1654], ["Mg", 0.1431, 0.7946, 0.0891], ["O", 0.5626, 0.8345, 0.4317], ["O", 0.6749, 0.1882, 0.1299], ["O", 0.3268, 0.8781, 0.3285], ["O", 0.0689, 0.5779, 0.4831], ["O", 0.4442, 0.7587, 0.801], ["Mg", 0.9023, 0.6087, 0.4603]]}, "structure_after_r2scan": {"lattice_angstrom": [[11.742, -0.058, -0.12], [-0.058, 11.453, 0.103], [-0.12, 0.103, 11.351]], "sites_fractional": [["Mg", 0.3273, 0.7453, 0.6829], ["O", 0.6783, 0.4321, 0.2982], ["O", 0.854, 0.4296, 0.4761], ["O", 0.3544, 0.5939, 0.9992], ["O", 0.0624, 0.2376, 0.8661], ["Mg", 0.8268, 0.2133, 0.1024], ["Mg", 0.5825, 0.4029, 0.715], ["Mg", 0.1284, 0.4317, 0.5502], ["O", 0.2811, 0.8473, 0.0042], ["Mg", 0.4293, 0.0328, 0.6436], ["Mg", 0.6202, 0.3029, 0.0044], ["O", 0.5942, 0.9731, 0.238], ["O", 0.6073, 0.5855, 0.5361], ["Mg", 0.5667, 0.6371, 0.7166], ["O", 0.9042, 0.955, 0.3241], ["Hf", 0.0708, 0.4032, 0.8071], ["Mg", 0.1822, 0.1523, 0.7677], ["O", 0.5149, 0.37, 0.5043], ["Mg", 0.1795, 0.0921, 0.2245], ["Hf", 0.6236, 0.8722, 0.0999], ["Mg", 0.5929, 0.8629, 0.8014], ["Mg", 0.6803, 0.1789, 0.7159], ["O", 0.1089, 0.0005, 0.8717], ["Mg", 0.3998, 0.4198, 0.9983], ["Mg", 0.5268, 0.1136, 0.1576], ["O", 0.1664, 0.0325, 0.3957], ["O", 0.9086, 0.6352, 0.6273], ["Mg", 0.0897, 0.1153, 0.9959], ["Mg", 0.2171, 0.3797, 0.3179], ["O", 0.7066, 0.1405, 0.4207], ["Hf", 0.4777, 0.1211, 0.8866], ["O", 0.3359, 0.9025, 0.6075], ["Mg", 0.6754, 0.2564, 0.2893], ["O", 0.9128, 0.7578, 0.8621], ["O", 0.9608, 0.1505, 0.5034], ["O", 0.336, 0.0751, 0.7999], ["O", 0.6482, 0.5244, 0.8209], ["Mg", 0.9562, 0.0562, 0.6502], ["Mg", 0.9403, 0.9693, 0.1495], ["Mg", 0.7826, 0.4573, 0.9054], ["Mg", 0.3311, 0.5957, 0.175], ["O", 0.6746, 0.7745, 0.6863], ["Mg", 0.3388, 0.0424, 0.3679], ["Mg", 0.3103, 0.4037, 0.7107], ["Mg", 0.2518, 0.9225, 0.8525], ["O", 0.5678, 0.0353, 0.7491], ["O", 0.2777, 0.2213, 0.3692], ["O", 0.8422, 0.146, 0.7251], ["O", 0.273, 0.388, 0.8769], ["O", 0.788, 0.2983, 0.9545], ["O", 0.5678, 0.2589, 0.8199], ["O", 0.0803, 0.4365, 0.2152], ["Mg", 0.8385, 0.7609, 0.7084], ["Mg", 0.6749, 0.7416, 0.5183], ["O", 0.3464, 0.6803, 0.5259], ["O", 0.8708, 0.2549, 0.2647], ["O", 0.7257, 0.348, 0.6447], ["O", 0.1047, 0.7978, 0.4754], ["Mg", 0.5326, 0.7289, 0.291], ["O", 0.4715, 0.7802, 0.1324], ["Mg", 0.028, 0.8646, 0.8045], ["O", 0.1705, 0.7896, 0.7385], ["Mg", 0.2079, 0.6422, 0.4161], ["Mg", 0.1708, 0.9081, 0.5889], ["Mg", 0.8599, 0.1104, 0.3725], ["O", 0.4481, 0.2335, 0.0185], ["Mg", 0.7915, 0.8284, 0.284], ["Mg", 0.7508, 0.5617, 0.2022], ["O", 0.9954, 0.367, 0.653], ["Hf", 0.1399, 0.1764, 0.495], ["O", 0.7981, 0.8865, 0.112], ["O", 0.0821, 0.3264, 0.4191], ["O", 0.9007, 0.5623, 0.2804], ["O", 0.1009, 0.5077, 0.9616], ["O", 0.793, 0.5799, 0.0274], ["O", 0.4973, 0.2601, 0.2649], ["O", 0.4405, 0.5039, 0.6827], ["Mg", 0.6789, 0.4309, 0.4779], ["O", 0.1925, 0.6857, 0.2367], ["Mg", 0.5216, 0.4322, 0.2295], ["Mg", 0.0427, 0.6043, 0.2], ["Mg", 0.3467, 0.24, 0.1648], ["Mg", 0.4129, 0.7484, 0.969], ["O", 0.5598, 0.4575, 0.0572], ["O", 0.9307, 0.104, 0.037], ["O", 0.4599, 0.0796, 0.4807], ["Hf", 0.4384, 0.5287, 0.4931], ["Mg", 0.8675, 0.2698, 0.5844], ["O", 0.5314, 0.9964, 0.9989], ["Mg", 0.9661, 0.6087, 0.9438], ["O", 0.6783, 0.7196, 0.2125], ["O", 0.126, 0.0624, 0.6355], ["Mg", 0.2395, 0.5606, 0.8831], ["O", 0.2178, 0.2791, 0.6335], ["O", 0.176, 0.2142, 0.1076], ["O", 0.3153, 0.4138, 0.1622], ["Mg", 0.0746, 0.6645, 0.6226], ["Mg", 0.8942, 0.1907, 0.8811], ["O", 0.945, 0.8903, 0.6473], ["Mg", 0.6272, 0.5982, 0.9757], ["O", 0.643, 0.7732, 0.9507], ["O", 0.8188, 0.7562, 0.4366], ["Mg", 0.1594, 0.383, 0.074], ["O", 0.1729, 0.5267, 0.7114], ["Mg", 0.4051, 0.8312, 0.4726], ["Mg", 0.9447, 0.8623, 0.4742], ["Mg", 0.829, 0.756, 0.0098], ["Mg", 0.3597, 0.9041, 0.158], ["Mg", 0.5978, 0.0087, 0.407], ["Mg", 0.4426, 0.244, 0.4247], ["O", 0.9981, 0.7171, 0.0777], ["Mg", 0.8617, 0.4775, 0.6619], ["O", 0.9216, 0.4838, 0.8289], ["O", 0.453, 0.5759, 0.3091], ["Mg", 0.159, 0.8693, 0.3268], ["Hf", 0.9479, 0.3954, 0.3295], ["O", 0.3534, 0.0691, 0.1945], ["O", 0.2776, 0.4715, 0.4503], ["O", 0.1087, 0.9456, 0.1692], ["Mg", 0.1421, 0.7999, 0.0881], ["O", 0.5634, 0.8324, 0.4324], ["O", 0.6698, 0.1941, 0.1295], ["O", 0.3277, 0.873, 0.3285], ["O", 0.0674, 0.569, 0.4697], ["O", 0.4511, 0.7556, 0.7985], ["Mg", 0.9033, 0.608, 0.4536]]}, "run_times": ["r²SCAN and HSE06 on the channel in our DFT code, 2 runs (3 to 12 atoms): 24 to 45 s each on 16 vCPUs (AMD EPYC, Intel Xeon).", "melt, quench and vibrations of the glass with PET-MAD, 6 runs (126 atoms): 3,063 to 3,180 s each on 4 vCPUs (AMD EPYC).", "r²SCAN relaxation of the glass in our DFT code, 6 runs (126 atoms): 109 to 370 s each on 16 vCPUs (AMD EPYC, Intel Xeon).", "levels of the glass in our DFT code, once with HSE06 and twice with dielectric-dependent PBE0, 6 runs (126 atoms): 371 to 721 s each on 16 vCPUs (AMD EPYC).", "melt and quench of the film with PET-MAD, 16 runs (161 atoms): 1,849 to 4,138 s each on 4 vCPUs (AMD EPYC, Intel Xeon).", "relaxation of the sheet on the film with PET-MAD and D3, 16 runs (197 atoms): 452 to 980 s each on 4 vCPUs (AMD EPYC).", "r²SCAN+rVV10 relaxation of the stack in our DFT code, 16 runs (197 atoms): 108 to 332 s each on 16 vCPUs (AMD EPYC, Intel Xeon)."]}